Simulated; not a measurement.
{"formula": "Ag3Cr(PO4)2", "space_group": "C2/m", "property": "magnetic ordering temperature, exchange couplings and magnons", "method": {"name": "r²SCAN+U (U = 1 eV on Cr) fit to collinear orders' energies, with a classical Monte Carlo", "program": "The DFT code and UppASD 6.0.2", "known_error": "On oxides and fluorides with a U it was mostly too low, and came within a quarter of the measured ordering temperature for 7 of 9 in our first test but only 1 of 11 in a second, where it gave 0.1 to 2 times the measured one, and it was far too high for a ferromagnetic iodide."}, "notes": ["The couplings are from the energies of collinear orders, with the relaxed crystal held. 10 runs were made, in cells of up to 28 atoms. The k-meshes have 30 to 36 points.", "They are fitted to E = −Σ J e·e over pairs of unit vectors, so a positive J favours parallel spins. There are 5 couplings, out to 9.1 Å, which take in those of longer bonds. The fit has no separate term for 2 bonds within that reach, the shortest at 8.50 Å, so their couplings are either missing or taken in by others. They have as many terms as there are energies, so nothing tests the fit.", "The Curie–Weiss temperature is much rougher than an ordering temperature, and can have the wrong sign where couplings compete.", "A coupling's neighbours are the number of such pairs that an atom of its first site has, on average.", "With the same couplings, quantum spins S would have mean-field and Curie–Weiss temperatures (S + 1)/S times as large as these classical ones.", "With a U the couplings and magnons may still be too strong. Classical spins order too low, which can hide that in the temperature.", "The remaining notes are on the crystal's structure and ground state.", "In our tests on oxides, the gap in r²SCAN with a U missed measured ones by 0.5 eV on average, and was about as often too wide as too narrow.", "r²SCAN+U can choose the wrong magnetic order, or give one to a crystal that really has none."], "caution": "Some of these results are doubtful; see the notes after them.", "structure": {"cell": {"a": 8.503, "b": 5.314, "c": 7.382, "beta": 95.52}, "sites": [["Ag", "2a", 0, 0, 0], ["Ag", "4i", 0.3463, 0, 0.8354], ["Cr", "2c", 0, 0, 0.5], ["P", "4i", 0.3355, 0, 0.3034], ["O", "4i", 0.2239, 0, 0.4514], ["O", "4i", 0.2454, 0, 0.1117], ["O", "8j", 0.0549, 0.265, 0.6864]], "relaxed_in": "r²SCAN+U (U = 1 eV on Cr)", "starting_structure": "a guess, made by putting other elements into another crystal's structure, and relaxing or resizing it with learned potentials"}, "values": {"neel_temperature_K": null, "mean_field_temperature_K": 10, "curie_weiss_temperature_K": -9.6, "model_keeps_the_order": true, "magnon_bandwidth_meV": 1.8, "fastest_magnon_speed_km_per_s": 1.4, "mean_spins_with_what_they_induce_μB": {"Cr": 3.0}, "chief_couplings": [{"pair": "Cr–Cr", "distance_Å": 5.01, "neighbours": 4, "spins": "half opposed", "J_meV": 0.03}, {"pair": "Cr–Cr", "distance_Å": 5.31, "neighbours": 2, "spins": "opposed", "J_meV": -1.32}, {"pair": "Cr–Cr", "distance_Å": 7.38, "neighbours": 2, "spins": "opposed", "J_meV": 0.0}, {"pair": "Cr–Cr", "distance_Å": 8.58, "neighbours": 4, "spins": "half opposed", "J_meV": 0.01}, {"pair": "Cr–Cr", "distance_Å": 9.1, "neighbours": 4, "spins": "parallel", "J_meV": 0.0}]}, "ground_state": {"method": "r²SCAN+U", "program": "dft", "energy_above_hull_meV_per_atom": 3, "magnetic_order": "antiferromagnetic"}, "notes_on_the_results": {"notes": ["All of one atom's couplings add up to: Cr +2.66 meV. In such a sum each counts as positive where it favours this order. In the model, parallel spins lie 2.6 meV per spin above this order, with the structure held.", "In the model this order is stable against every small turn, so no spiral, canting or other order lies lower.", "In a classical Monte Carlo (UppASD) it orders at 0.93 K, against 10 K in mean field. Its couplings of over a twentieth of the strongest join the spins only into chains. The Monte Carlo's figure then rests on what little holds the order together, and on the shape of the sample that was simulated, so it isn't given as a value. Whether and where the real crystal orders would also depend on quantum fluctuations and on the anisotropy, which is left out.", "The magnons are from linear spin-wave theory without anisotropy. The long waves' speed in the slowest direction couldn't be settled."]}, "run_times": {"this_property": ["r²SCAN+U single point, 10 runs (28 atoms, spin-polarised): from 8 s (32 k-points) to 16 s (36 k-points) on 16 vCPUs (AMD EPYC), summing to 1.9 min.", "UppASD, classical Heisenberg Monte Carlo temperature scan with the model's ground state and spin waves (2 spins and 16 couplings per cell, supercells of some thousands of spins): 23 s on 16 vCPUs (Intel Xeon).", "Together these used 37 vCPU-minutes."]}}